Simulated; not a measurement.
{"formula": "Cr3Pt", "space_group": "Pm-3n", "property": "optical response and colour of a metal", "method": {"name": "r²SCAN", "program": "dft", "known_error": "In our tests on 21 metals, its reflectance near 633 nm missed the measured one by 4 percentage points in the median, but by 19 to 28 in copper, TiN and AuAl₂, and in an earlier test by 38 in VN."}, "notes": ["The spectrum is that of independent particles, without local fields or spin–orbit coupling. The free electrons' damping isn't calculated, but taken as 0.1 eV. The transitions between bands are smeared by 0.1 eV, and their lifetimes, which would smooth peaks and dips, are left out.", "A reflectance is a flat surface's at normal incidence, and the colour is that of its mirror reflection in daylight. They and ε are means over polarisations. The film is free-standing and has that mean ε, and the sunlight is AM1.5G. The sphere is far smaller than the wavelength, and a value for a range is a mean over photon energy. The dip is the lowest clear local minimum from 390 to 750 nm, and its place is only rough.", "These are the figures of the magnetic order that is given, and can change much with that order. The plasma energy and colour can be far off if the moments are false. Its magnetic order, with its orbitals, has less symmetry than the structure, and so adds to any difference between polarisations. Domains, or warmth, would average that part out.", "The lowest plasmon is taken as the first energy at which ε₁ rises through zero with an ε₂ under 2, or under 5 if that zero is sharp. The strongest peak of energy loss can lie far higher. Over 8 eV ε₁ often grazes zero, so the plasmon can be many eV wide, and another zero could have counted. Its energy hasn't been tested against measurement.", "The remaining notes are on the crystal's structure and ground state.", "r²SCAN puts the magnetic metals Cr, Fe and Co too low in energy beside many of their compounds, so one that has been made can seem unstable, most of all where that element is among its competing phases.", "r²SCAN can give a metal moments that are too large, or that the real one lacks, and can choose the wrong order.", "r²SCAN's large moments on Cr made several metals' volumes over 5% too large in our tests."], "caution": "The crystal's structure or ground state is in some doubt; see the notes after the results.", "structure": {"cell": {"a": 4.814}, "sites": [["Cr", "6c", 0.25, 0, 0.5], ["Pt", "2a", 0, 0, 0]], "relaxed_in": "r²SCAN", "starting_structure": "a measured one from the Crystallography Open Database"}, "values": {"unscreened_plasma_energy_of_free_electrons_eV": 2.16, "polarisation_of_plasmon_and_onset": "in the direction in which the crystal conducts best", "lowest_plasmon_eV": 10.29, "interband_onset_eV": null, "reflectance_percent": {"450 nm": 51, "550 nm": 51, "633 nm": 54, "650 nm": 55}, "permittivity_at_633_nm": {"ε1": 3.8, "ε2": 23}, "dip_in_reflectance": {"wavelength_nm": 560, "reflectance_percent": 51}, "interband_ε2": {"0.5 eV": 88, "0.75 eV": 64, "1 eV": 40, "1.25 eV": 26, "1.5 eV": 28, "2 eV": 22, "3 eV": 21, "5 eV": 11}, "colour_CIELAB": {"L*": 77, "a*": 1, "b*": 0, "C*": 1}, "sunlight_absorbed_by_an_opaque_piece_percent": 43, "daylight_through_a_10_nm_film_percent": 20, "width_of_hyperbolic_range_eV": null, "absorption_of_a_small_sphere_in_water_um2_per_um3": {"400 to 700 nm": 11, "700 to 1350 nm": 4.4}, "mean_interband_ε2_from_800_to_2500_nm": 46}, "ground_state": {"method": "r²SCAN", "program": "dft", "energy_above_hull_meV_per_atom": 93, "magnetic_order": "antiferromagnetic"}, "notes_on_the_results": {"notes": ["The free electrons' plasma energy is 2.16 eV (2.6 at 55° from c, 1.9 at 41° from c and 1.9 at 36° from b). The plasmon is given for light polarised in the direction in which the crystal conducts best. That polarisation's ε₁ first rises through zero at 0.24 eV, but with an ε₂ of 132 that is too damped to count as a plasmon. The lowest zero that is sharp, or has little loss, is the plasmon at 10.29 eV.", "For light polarised in the direction in which the crystal conducts best, the ε₂ of the transitions between bands is already over 1 at 0.3 eV, the lowest energy that is looked at, so no onset is given. A clear window, in which it stays under 1 just above the plasmon, is looked for only where the plasmon lies under 5 eV.", "The absorption of a small sphere of it in water has no strong, clear peak between 0.5 and 5 eV, but rises to 48 μm² per μm³ by 5 eV. The sphere's plasmon needs ε₁ near −3.5 and a small ε₂.", "From 2.70 eV to 3.50 eV, ε₁ is negative for one polarisation and positive for another, and that is the widest of several such stretches. But to count as hyperbolic it has to be larger in size than ε₂ in both, and no such range is 0.05 eV wide. Within that stretch it comes nearest at 2.96 eV, where ε is −4.0 + 22i at 55° from a and 6.0 + 21i at 38° from c.", "The order of its spins splits polarisations that the structure makes alike, so its contrast between polarisations and any hyperbolic range may owe something to that order, and aren't given as values.", "The remaining notes are on the crystal's structure and ground state.", "Its volume ends 7% larger than in the measured structure from which it began, which is beyond the usual error.", "In its magnetic order, a distortion strains the crystal by up to 0.5% and shifts atoms by up to 0.02 Å, which is averaged out in the structure that is given."]}, "run_times": {"this_property": ["r²SCAN single point with independent-particle optics (8 atoms, 864 k-points, 76 empty bands, spin-polarised): 59 min on 16 vCPUs (AMD EPYC)."]}}